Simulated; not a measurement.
{"formula": "K6Cu2O5", "space_group": "C2/m", "property": "effective masses", "method": {"name": "r²SCAN without spin–orbit coupling or phonons, as the bare bands' conductivity masses, averaged over each edge's carriers at 300 K", "program": "The DFT code and BoltzTraP2 26.3.1"}, "notes": ["A carrier's mass is the harmonic mean over directions.", "The distance to the next band is the least at one k-point, among the states within 0.1 eV of the edge.", "The moments are held in their order, which a real crystal may have lost at 300 K. Another order, even of nearly the same energy, can halve or double a heavy mass.", "Values are capped at 50 mₑ. A heavier mass is only rough, and the interpolation's noise can make it far too light.", "The remaining notes are on the crystal's structure and ground state.", "r²SCAN binds monovalent Cu in oxides too weakly against divalent Cu and the metal, by about 0.1 eV for each Cu atom in our test against measurement. So it makes Cu₂O unstable against CuO and Cu, though the real one is stable.", "r²SCAN can choose the wrong magnetic order, or give one to a crystal that really has none."], "caution": "Some of these results are doubtful; see the notes after them.", "structure": {"cell": {"a": 6.753, "b": 11.245, "c": 6.586, "beta": 87.55}, "sites": [["K", "4g", 0, 0.2396, 0], ["K", "4h", 0, 0.2119, 0.5], ["K", "4i", 0.3465, 0, 0.6785], ["Cu", "4i", 0.2037, 0, 0.182], ["O", "2a", 0, 0, 0], ["O", "8j", 0.1792, 0.3673, 0.7111]], "relaxed_in": "r²SCAN", "starting_structure": "a calculated one, made by putting other elements into a structure from the Materials Project or the Crystallography Open Database and relaxing it with the learned potential PET-OMat"}, "values": {"electron_mass_mₑ": 26, "electron_masses_by_direction_mₑ": {"at 7° from [101]": 13, "along b": 44, "at 9° from [10−1]": "over 50"}, "electron_density_of_states_mass_mₑ": 14, "effective_density_of_conduction_states_at_300_K_per_cm3": 1.4e+21, "distance_to_the_next_conduction_band_of_its_spin_eV": 0.0, "hole_mass_mₑ": 3.8, "hole_masses_by_direction_mₑ": {"along [101]": 1.3, "along b": "over 50", "at 2° from [10−1]": "over 50"}, "hole_density_of_states_mass_mₑ": 10, "effective_density_of_valence_states_at_300_K_per_cm3": 8.4e+20, "distance_to_the_next_valence_band_of_its_spin_eV": 0.0}, "ground_state": {"method": "r²SCAN", "program": "dft", "energy_above_hull_meV_per_atom": 52, "magnetic_order": "antiferromagnetic"}, "notes_on_the_results": {"notes": ["Electrons: 13.3 mₑ at 7° from [101], 44.3 along b and 53 at 9° from [10−1], with a harmonic mean of 25.8. Their density-of-states mass, with all bands and valleys, is 14.3 mₑ. Two bands of one spin meet at the edge, to within 5 meV.", "Holes: 1.30 mₑ along [101], 69 along b and 190 at 2° from [10−1], with a harmonic mean of 3.82. Their density-of-states mass, with all bands and valleys, is 10.4 mₑ. At the edge's own wavevector, the next band of its spin lies 0.03 eV lower. Among the states within 0.1 eV of the edge, that vertical distance falls to zero.", "The gap of these bands, 0.84 eV, is well under HSE06's, 2.81, but HSE06 can overstate the gaps of such compounds, so either may be the nearer.", "The magnetic cell is twice as large as the crystal's primitive cell. That folds the bands, so the next band can be the same one, brought from another wavevector.", "The remaining notes are on the crystal's structure and ground state.", "Against the structure on which the magnetic orders were first compared, the lowest one's relaxation strains the crystal by up to 3.3% and shifts atoms by up to 0.14 Å.", "Without a U, the gap in r²SCAN of a compound with moments on an open d shell can be several times too narrow."], "on_the_method": {"known_error": "We have no test on magnets or on bands as narrow as its electrons' and holes', whose masses depend strongly on the functional, and whose real carriers often hop as small polarons."}}, "run_times": {"this_property": ["r²SCAN single point with band energies, 5 runs (26 atoms, 96 k-points, spin-polarised): from 23 s (bands at 42 k-points) to 3.1 min (bands at 320 k-points) on 16 vCPUs, summing to 8.2 min.", "BoltzTraP2, band interpolation and Boltzmann transport (26 atoms, 8 bands, 536 irreducible k-points): 5 s on 4 vCPUs (Intel Xeon).", "Together these used 2.2 vCPU-hours."]}}